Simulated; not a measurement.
{"formula": "Zr2Fe3Ga4", "space_group": "Fmmm", "property": "magnetic ground state among collinear orders", "method": {"name": "r²SCAN", "program": "dft", "known_error": "On metals of V to Ni other than oxides and halides in our tests, it told rightly whether a magnet has a net moment or is an antiferromagnet in 82 of 96, made strong magnets' net moments 14% too large on average, and gave moments to 13 of 22 that have no magnetic order. Its competing phases and elements may have used any of our builds. Put on one zero, their energies agreed within 0.13 meV per atom in nine of ten, but about one magnetic run in fifty ended in another state."}, "notes": ["The moments are spins alone, and a site's is that within a sphere whose radius is about 0.4 of its atom's shortest bond.", "A label such as Fe1 counts that element's sites, in the structure's order.", "The polarisation is averaged over about 0.1 eV.", "Moments that are too large can reverse the polarisation's sign, as they do in iron.", "r²SCAN puts the magnetic metals Cr, Fe and Co too low in energy beside many of their compounds, so one that has been made can seem unstable, most of all where that element is among its competing phases.", "In our tests r²SCAN made most magnetic metals' net moments too large, a few by over half. A weak moment can be several times too large, and even a large one may not be real."], "caution": "Some of these results are doubtful; see the notes after them.", "structure": {"cell": {"a": 5.058, "b": 8.726, "c": 12.464}, "sites": [["Zr", "8i", 0, 0, 0.3736], ["Fe", "4a", 0, 0, 0], ["Fe", "8e", 0.25, 0.25, 0], ["Ga", "16m", 0, 0.1649, 0.1683]], "relaxed_in": "r²SCAN", "starting_structure": "a calculated one from the Alexandria database"}, "values": {"magnetic_order": "ferromagnetic", "kind_of_order_is_decided_in_this_method": true, "net_moment_μB_per_formula_unit": 5.17, "magnetisation_T": 0.44, "site_moments_μB": {"Zr": -0.43, "Fe1": 2.52, "Fe2": 2.3, "Ga": -0.04}, "spin_polarisation_at_fermi_level_percent": 35, "list_of_orders": [{"order": "parallel spins", "energy_meV_per_magnetic_atom": 0}, {"order": "spins opposed in none of the Fe1–Fe2 pairs at 2.52 Å and half of the Fe2–Fe2 pairs at 6.23 Å", "energy_meV_per_magnetic_atom": 8.5}, {"order": "spins opposed in none of the Fe1–Fe2 pairs at 2.52 Å and all of the Fe2–Fe2 pairs at 6.23 Å", "energy_meV_per_magnetic_atom": 19.4}, {"order": "spins opposed in all of the Fe1–Fe2 pairs at 2.52 Å and all of the Fe2–Fe2 pairs at 6.23 Å", "energy_meV_per_magnetic_atom": 278}]}, "ground_state": {"method": "r²SCAN", "program": "dft", "energy_above_hull_meV_per_atom": 64}, "notes_on_the_results": {"notes": ["By their coarse meshes of k-points, the list's energies can be several meV off.", "The opposed moments on Zr are too small to count in the order's name, and over 0.5 μB they would make it ferrimagnetic.", "This is the lowest state found from 19 collinear starts. The list's distances and energies, per Fe, are from rougher runs with fewer k-points, on the structure relaxed from parallel spins. With the two compared states relaxed and with the full k-points, the best other state of short period (spins opposed in none of the Fe1–Fe2 pairs at 2.52 Å and all of Fe2–Fe2 at 6.23 Å) lies 19.6 meV per Fe higher. An order that turns over less often, as with two layers up and two down, or unevenly, as with one spin in four, lies closer to parallel spins, at +8.8 meV per Fe with the full k-points, but isn't counted as the best other state. The list leaves out further states, from +161 up."]}}